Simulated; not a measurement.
{"formula": "Zn3Ga2Se6", "space_group": "R3", "property": "band gap under pressure", "method": {"name": "r²SCAN, from cells of slightly less and more volume with the shape and atoms relaxed, at 0 K", "program": "dft", "known_error": "In our tests of r²SCAN on nine mostly stiff crystals without moments, the gap's dE/d ln V was on average 1.0 eV from the measured one and its dE/dP 7 meV per GPa, though a soft crystal's error per GPa can be many times that."}, "notes": ["The remaining notes are on the crystal's structure and ground state.", "The gap in r²SCAN is typically 20 to 30% too narrow, by our tests."], "structure": {"cell": {"a": 6.867, "c": 19.353}, "sites": [["Zn", "9b", 0.0062, 0.315, 0], ["Ga", "3a", 0, 0, 0.1646], ["Ga", "3a", 0, 0, 0.5009], ["Se", "3a", 0, 0, 0.2908], ["Se", "3a", 0, 0, 0.6273], ["Se", "3a", 0, 0, 0.9475], ["Se", "9b", 0.0045, 0.3365, 0.4604]], "relaxed_in": "r²SCAN", "starting_structure": "a calculated one, made by putting other elements into a structure from the Materials Project or the Crystallography Open Database and relaxing it with the learned potential PET-OMat"}, "values": {"gap_slope_with_pressure_meV_per_GPa": 48.9, "gap_slope_with_log_volume_eV": -2.25, "least_direct_gap_slope_with_log_volume_eV": -2.29, "hydrostatic_bulk_modulus_GPa": 46.0}, "ground_state": {"method": "r²SCAN", "program": "dft", "energy_above_hull_meV_per_atom": 23, "band_gap_eV": 1.73, "magnetic_order": "none"}, "notes_on_the_results": {"notes": ["With 2% less and more volume (steps of 0.02 in ln V), and the shape and atoms relaxed, the pressure changes by +0.96 and −0.88 GPa, which is a bulk modulus of 46.0 GPa. Each 1% of volume changes a by 0.37% and c by 0.27%.", "The r²SCAN gap changes by +42 meV when squeezed and by −48 meV when stretched, so dE/d ln V is −2.25 eV and dE/dP is 48.9 meV per GPa.", "The least direct gap changes by +43 meV when squeezed and by −48 meV when stretched, so its dE/d ln V is −2.29 eV and its dE/dP is 49.9 meV per GPa."]}, "run_times": {"this_property": ["r²SCAN relaxation in a fixed cell, 5 runs (11 atoms, 196 k-points): from 13 s (1 step) to 26 s (5 steps) on 16 vCPUs (AMD EPYC), summing to 1.7 min.", "r²SCAN single point with band energies, 3 runs (11 atoms, 50 k-points, bands at 36 k-points): 17 to 20 s each on 4 vCPUs (AMD EPYC), summing to 55 s.", "Together these used 31 vCPU-minutes."]}}